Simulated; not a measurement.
{"formula": "BaGe4O9", "space_group": "P321", "property": "Bader charges", "method": {"name": "r²SCAN, with Bader's analysis of the density", "program": "our DFT code", "known_error": "In our tests on over 100 crystals, our DFT code's and VASP's mean charges of an element differed by 0.01 e in the median, and by about 0.3 e at most, in perchlorates, where our DFT code's match a calculation with all the electrons."}, "notes": ["Sites are numbered by element in the order of the structure's list, and are given only where an element's atoms differ by 0.05 e or more.", "A Bader charge is not an oxidation state: in a salt it's usually smaller, and in an alloy it also counts how the atoms share the space.", "Our own script averages the atoms' charges, and gives any maximum of the density on a bond between two like atoms of a non-metal or metalloid to those atoms.", "The remaining notes are on the crystal's structure and ground state.", "The gap in r²SCAN is typically 20 to 30% too narrow, by our tests."], "structure": {"cell": {"a": 11.649, "c": 4.755}, "sites": [["Ba", "3e", 0.332, 0, 0], ["Ge", "1a", 0, 0, 0], ["Ge", "2d", "1/3", "2/3", 0.1011], ["Ge", "3f", 0.821, 0, 0.5], ["Ge", "6g", 0.1498, 0.6625, 0.5916], ["O", "3f", 0.5179, 0, 0.5], ["O", "6g", 0.0636, 0.1519, 0.2352], ["O", "6g", 0.1115, 0.7868, 0.6916], ["O", "6g", 0.182, 0.5885, 0.8753], ["O", "6g", 0.2501, 0.5137, 0.3256]], "relaxed_in": "r²SCAN", "starting_structure": "a calculated one from the Materials Project"}, "values": {"mean_charges_e": {"Ba": 1.71, "Ge": 2.51, "O": -1.31}, "charges_of_unlike_sites_e": {"Ge1": 2.58, "Ge2": 2.61, "Ge3": 2.49, "Ge4": 2.48}, "mean_basin_volumes_Å3": {"Ba": 25.5, "Ge": 7.1, "O": 14.7}}, "ground_state": {"method": "r²SCAN", "program": "our DFT code", "energy_above_hull_meV_per_atom": 0, "magnetic_order": "none"}, "notes_on_the_results": {"notes": ["The remaining notes are on the crystal's structure and ground state.", "The crystal's relaxation began in space group P3 with 42 atoms in the primitive cell, and ended within 0.03 Å of the higher symmetry of space group P321."]}, "run_times": {"this_property": ["Our DFT code, r²SCAN single point with Bader charges (42 atoms, 81 k-points): 30 s on 16 vCPUs (AMD EPYC)."]}}